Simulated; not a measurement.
{"formula": "ZnBe2S3", "space_group": "Fdd2", "property": "point defect", "of": {"defect": "Zn on S's site", "site": ["S", "16b", 0.0162, 0.0825, 0.6174]}, "method": {"name": "HSE06 supercell at one k-point, with the atoms held where r²SCAN left them after a search in PBEsol, and corrected for its size", "program": "VASP 6.6.1, with our DFT code for the band gap and the permittivities, and pydefect 0.10.1 for the correction"}, "notes": ["VASP then ran HSE06 on six of the defect's structures and on the perfect cell, with the atoms held. Those are the states that were stable in r²SCAN or might become so, and the hybrid hasn't tested any other charge. The valence-band top is the perfect cell's highest level, moved by r²SCAN's step from its k-point to the true top, and the gap of 4.1 eV is HSE06's by our DFT code.", "Only the nearest neighbours are listed, so longer bonds may be left out.", "The remaining notes are on the crystal's structure and ground state.", "The gap in r²SCAN is typically 20 to 30% too narrow, by our tests."], "caution": "Some of these results are doubtful; see the notes after them.", "structure": {"cell": {"a": 7.148, "b": 21.424, "c": 10.031}, "sites": [["Zn", "16b", 0.0017, 0.1696, 0], ["Be", "8a", 0, 0, 0.0005], ["Be", "8a", 0, 0, 0.4999], ["Be", "16b", 0.0009, 0.1656, 0.4991], ["S", "16b", 0.0018, 0.2576, 0.1332], ["S", "16b", 0.0161, 0.4212, 0.6233], ["S", "16b", 0.0162, 0.0825, 0.6174]], "relaxed_in": "r²SCAN", "starting_structure": "a calculated one from the Alexandria database"}, "values": {"host_band_gap_eV": 4.1, "stable_charges": [2, 1, 0, -1], "transition_levels": [{"charges": "+2/+1", "above_valence_band_eV": 2.06, "below_conduction_band_eV": 2.04}, {"charges": "+1/0", "above_valence_band_eV": 2.48, "below_conduction_band_eV": 1.62}, {"charges": "0/-1", "above_valence_band_eV": 3.26, "below_conduction_band_eV": 0.84}]}, "ground_state": {"method": "r²SCAN", "program": "our DFT code", "energy_above_hull_meV_per_atom": 19, "magnetic_order": "none"}, "notes_on_the_results": {"notes": ["Charges from +2 to −4 were calculated, in a supercell of 72 atoms whose images lie 10.0 Å apart. There, at one mean-value k-point, away from Γ, VASP relaxed 25 defect structures with PBEsol, and then, with r²SCAN, the best at each charge that the defect held. A relaxation stops, often at its first step in the second functional, once it is predicted to gain under 4 meV more in the first or 8 meV in the second, and that gain is counted. One that runs out of steps may have up to 50 meV left. The size correction (after Kumagai and Oba) uses a static permittivity of 7.7 to 7.8 by axis. Of three sites it is on the one that is lowest at a charge of −4, by 0.15 and 0.17 eV in PBEsol. Its other charges were started only there, and on another site its levels may differ.", "As the Fermi level rises through the gap, the defect's charge goes from +2 to +1, then 0, then −1. (+2/+1) lies 2.06 eV above the valence-band top and 2.04 eV below the conduction-band bottom. (+1/0) lies 2.48 eV above the valence-band top and 1.62 eV below the conduction-band bottom. (0/−1) lies 3.26 eV above the valence-band top and 0.84 eV below the conduction-band bottom.", "Counting from the valence-band top, the study from r²SCAN's energies, in the same gap, has (+2/+1) at 1.97 eV; (+1/0) at 2.50 eV; (0/−1) at 3.23 eV.", "At a charge of −1, with one unpaired electron and 81% of the atoms' spin on one Zn and two Be, it has 3 Be at 2.19 to 2.36 Å and 1 Zn at 2.36 Å, where S had 3 Be at 2.14 Å and 1 Zn at 2.31 Å, and lies 0.4 Å off the site, and one Zn atom has moved 0.9 Å off its site. At a charge of 0, it has 3 Be at 2.28 to 2.33 Å and 1 Zn at 2.38 Å, where S had 3 Be at 2.14 Å and 1 Zn at 2.31 Å, and lies 0.3 Å off the site, and one Zn atom has moved 0.7 Å off its site. At a charge of +1, with one unpaired electron and 58% of the atoms' spin on one Zn and one Be, it has 3 Be at 2.29 to 2.68 Å and 1 Zn at 2.49 Å, where S had 3 Be at 2.14 Å and 1 Zn at 2.31 Å. At a charge of +2, it has 3 Be at 2.60 to 2.69 Å and 1 Zn at 2.62 Å, where S had 3 Be at 2.14 Å and 1 Zn at 2.31 Å.", "HSE06 often makes so wide a gap too narrow, by a few tenths of an eV or, in the widest, by over 2 eV, so levels may lie further from one edge or both than is given, and one just inside the true gap may be missed."], "on_the_method": {"known_error": "This sort of defect wasn't checked systematically, but donors' levels deeper than 0.1 eV were 0.3 eV from measured ones on average, and anion vacancies' 0.5 eV."}}, "run_times": {"this_property": ["Our DFT code, r²SCAN single point (24 atoms, 32 k-points): 13 s on 4 vCPUs (Intel Xeon).", "Our DFT code, HSE06 single point with band energies (24 atoms, 15 k-points, bands at 1 k-point): 45 s on 16 vCPUs (AMD EPYC).", "Our DFT code, r²SCAN single point with band energies (24 atoms, 63 k-points, bands at 4 k-points): 18 s on 4 vCPUs (Intel Xeon).", "Our DFT code, r²SCAN DFPT Γ-point phonons, permittivity and Born charges with their ground state (24 atoms, 32 k-points, further k-points of its own for the field's response): 78 s on 16 vCPUs (AMD EPYC).", "pydefect, finite-size charge corrections, 33 runs: 1 to 4 s each on 4 vCPUs (AMD EPYC), summing to 82 s.", "Its runs, timed or not, include those on the perfect crystal, and the semilocal search for the defect's structures."]}}